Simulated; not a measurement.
{"formula": "NaSn2", "space_group": "C2/m", "property": "Bader charges", "method": {"name": "r²SCAN, with Bader's analysis of the density", "program": "our DFT code", "known_error": "In our tests on over 100 crystals, our DFT code's and VASP's mean charges of an element differed by 0.01 e in the median, and by about 0.3 e at most, in perchlorates, where our DFT code's match a calculation with all the electrons."}, "notes": ["Sites are numbered by element in the order of the structure's list, and are given only where an element's atoms differ by 0.05 e or more.", "A Bader charge is not an oxidation state: in a salt it's usually smaller, and in an alloy it also counts how the atoms share the space.", "Our own script averages the atoms' charges, and gives any maximum of the density on a bond between two like atoms of a non-metal or metalloid to those atoms.", "The values leave out spin–orbit coupling."], "caution": "The crystal's structure or ground state is in some doubt; see the notes after the results.", "structure": {"cell": {"a": 13.569, "b": 6.935, "c": 15.448, "beta": 102.61}, "sites": [["Na", "4g", 0, 0.2503, 0], ["Na", "4i", 0.1233, 0, 0.4366], ["Na", "4i", 0.2283, 0, 0.9113], ["Na", "4i", 0.415, 0, 0.583], ["Sn", "4i", 0.1735, 0, 0.1149], ["Sn", "4i", 0.3841, 0, 0.1157], ["Sn", "8j", 0.0448, 0.2136, 0.7468], ["Sn", "8j", 0.1534, 0.2855, 0.6064], ["Sn", "8j", 0.1695, 0.2843, 0.2528]], "relaxed_in": "r²SCAN", "starting_structure": "a measured one from the Crystallography Open Database"}, "values": {"mean_charges_e": {"Na": 0.82, "Sn": -0.41}, "charges_of_unlike_sites_e": {"Sn1": -0.59, "Sn2": -0.59, "Sn3": -0.27, "Sn4": -0.52, "Sn5": -0.26}, "mean_basin_volumes_Å3": {"Na": 11.2, "Sn": 38.7}}, "ground_state": {"method": "r²SCAN", "program": "our DFT code", "energy_above_hull_meV_per_atom": 12, "magnetic_order": "none"}, "notes_on_the_results": {"notes": ["The remaining notes are on the crystal's structure and ground state.", "The ground state's band edges weren't searched for again with spin–orbit coupling, so its gap with that may be too wide.", "In r²SCAN, a gap as narrow as this crystal's is often half the real one, or less."]}, "run_times": {"this_property": ["Our DFT code, r²SCAN single point with Bader charges (24 atoms, 60 k-points): 27 s on 16 vCPUs (AMD EPYC)."]}}